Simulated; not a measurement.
{"formula": "Au5Zn2In", "space_group": "Cmmm", "property": "Mössbauer parameters", "of": {"nucleus": "197Au"}, "method": {"name": "r²SCAN", "program": "dft", "known_error": "Those of linear gold(I) were 11 to 38% too small, and those of square-planar gold(III) up to 1.9 mm/s off, most of all where the measured one is near zero."}, "notes": ["Spin–orbit coupling is left out, which can move the gradients at and beside Au and In. In our tests it moved some heavy elements' by next to nothing, and Bi's in Bi₂Se₃ by over half."], "caution": "Some of these results are doubtful; see the notes after them.", "structure": {"cell": {"a": 7.362, "b": 8.545, "c": 8.754}, "sites": [["Au", "4g", 0.3, 0, 0], ["Au", "4h", 0.303, 0, 0.5], ["Au", "4k", 0, 0, 0.2266], ["Au", "8m", 0.25, 0.25, 0.2349], ["Zn", "4i", 0, 0.2201, 0], ["Zn", "4l", 0, 0.5, 0.2462], ["In", "4j", 0, 0.207, 0.5]], "relaxed_in": "r²SCAN", "starting_structure": "a calculated one from the Alexandria database"}, "values": {"sites": {"Au1": {"isomer_shift_mm_per_s": null, "quadrupole_splitting_mm_per_s": 0.41, "Vzz_1e21_V_per_m2": 3.86, "asymmetry": 0.16, "Vzz_axis": "along b"}, "Au2": {"isomer_shift_mm_per_s": null, "quadrupole_splitting_mm_per_s": -0.58, "Vzz_1e21_V_per_m2": -5.49, "asymmetry": 0.09, "Vzz_axis": "along a (towards a neighbouring Au)"}, "Au3": {"isomer_shift_mm_per_s": null, "quadrupole_splitting_mm_per_s": 1.53, "Vzz_1e21_V_per_m2": 13.5, "asymmetry": 0.64, "Vzz_axis": "along c"}, "Au4": {"isomer_shift_mm_per_s": null, "quadrupole_splitting_mm_per_s": -1.62, "Vzz_1e21_V_per_m2": -14.7, "asymmetry": 0.5, "Vzz_axis": "towards a neighbouring Au"}}}, "ground_state": {"method": "r²SCAN", "program": "dft", "energy_above_hull_meV_per_atom": 34, "magnetic_order": "none"}, "notes_on_the_results": {"notes": ["The parameters are for atoms at rest. Velocities are for the γ ray of 77.3 keV. The splitting has the sign of eQVzz, for the ground level's tabulated quadrupole moment Q of +547 mb (Stone, IAEA, INDC(NDS)-0833, 2021). A site's number counts its element's sites in the structure's order.", "At Au1 the isomer shift comes out as +0.64 mm/s.", "At Au1, a coarser mesh of k-points changes the quadrupole splitting by 0.02 mm/s.", "At Au2 the isomer shift comes out as +1.95 mm/s.", "At Au2, a coarser mesh of k-points changes the quadrupole splitting by 0.07 mm/s.", "At Au3 the isomer shift comes out as +0.15 mm/s.", "At Au4 the isomer shift comes out as +1.27 mm/s.", "By Löwdin's projections in the DFT code, Au2's d orbitals hold 9.71 electrons, and dxy + dx²−y² − (dxz + dyz)/2 − dz² is +0.04, with z along the axis of Vzz; Au3's d orbitals hold 9.75 electrons, and dxy + dx²−y² − (dxz + dyz)/2 − dz² is −0.01, with z along the axis of Vzz; Au4's d orbitals hold 9.76 electrons, and dxy + dx²−y² − (dxz + dyz)/2 − dz² is +0.01, with z along the axis of Vzz. These counts move charge from anions to cations, so they compare only between sites with like neighbours, and to about 0.03 electron. A positive imbalance makes Vzz more positive, but uneven p orbitals, which aren't counted, often outweigh it.", "The isomer shift is against a source in Pt, from the density at the nucleus by a straight line that is fitted to the measured shifts of 12 sites. It misses those by nearly a fifth of their range, so the shift isn't given as a value."]}, "run_times": {"this_property": ["r²SCAN single point with electric field gradients (16 atoms, 720 k-points): 3.2 min on 4 vCPUs (Intel Xeon).", "r²SCAN single point with electric field gradients on a coarser k-mesh as a check (16 atoms, 360 k-points): 48 s on 4 vCPUs (Intel Xeon).", "r²SCAN single point (16 atoms, 360 k-points): 33 s on 16 vCPUs (Intel Xeon).", "Together these used 25 vCPU-minutes."]}}